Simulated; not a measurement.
{"formula": "Hg2ZnO3", "space_group": "Cmc2_1", "property": "optical response and colour of a metal", "method": {"name": "r²SCAN", "program": "dft", "known_error": "In our tests on 21 metals, its reflectance near 633 nm missed the measured one by 4 percentage points in the median, but by 19 to 28 in copper, TiN and AuAl₂, and in an earlier test by 38 in VN."}, "notes": ["The spectrum is that of independent particles, without local fields or spin–orbit coupling. The free electrons' damping isn't calculated, but taken as 0.1 eV. The transitions between bands are smeared by 0.1 eV, and their lifetimes, which would smooth peaks and dips, are left out.", "A reflectance is a flat surface's at normal incidence, and the colour is that of its mirror reflection in daylight. They and ε are means over polarisations. The film is free-standing and has that mean ε, and the sunlight is AM1.5G. The sphere is far smaller than the wavelength, and a value for a range is a mean over photon energy."], "caution": "Some of these results are doubtful; see the notes after them.", "values": {"unscreened_plasma_energy_of_free_electrons_eV": null, "polarisation_of_plasmon_and_onset": "none, as they are those of the mean ε", "lowest_plasmon_eV": null, "interband_onset_eV": null, "reflectance_percent": {"450 nm": 18, "550 nm": 18, "633 nm": 19, "650 nm": 19}, "permittivity_at_633_nm": {"ε1": 4.6, "ε2": 3.1}, "interband_ε2": {"0.5 eV": 6.1, "0.75 eV": 4.8, "1 eV": 4.2, "1.25 eV": 4.0, "1.5 eV": 3.5, "2 eV": 3.1, "3 eV": 2.9, "5 eV": 2.0}, "colour_CIELAB": {"L*": 50, "a*": 1, "b*": 1, "C*": 1}, "sunlight_absorbed_by_an_opaque_piece_percent": 80, "daylight_through_a_10_nm_film_percent": 71, "width_of_hyperbolic_range_eV": 0.0, "absorption_of_a_small_sphere_in_water_um2_per_um3": {"400 to 700 nm": 11, "700 to 1350 nm": 6.1}, "mean_interband_ε2_from_800_to_2500_nm": 4.4}, "structure": {"cell": {"a": 10.633, "b": 6.261, "c": 5.542}, "sites": [["Hg", "8b", 0.161, 0.1674, 0], ["Zn", "4a", 0, 0.3431, 0.484], ["O", "4a", 0, 0.3736, 0.1298], ["O", "8b", 0.1503, 0.1827, 0.5757]], "relaxed_in": "r²SCAN", "starting_structure": "a calculated one from the Alexandria database"}, "ground_state": {"method": "r²SCAN", "program": "dft", "energy_above_hull_meV_per_atom": 115, "magnetic_order": "none"}, "notes_on_the_results": {"notes": ["In this method it is a semimetal, whose few free carriers depend on how the Fermi level is smeared. Their plasma energy comes out about 0.3 eV (0.4 along a, 0.3 along b and 0.2 along c), which is too rough to count as a value, and the plasmon gets none either.", "The mean ε₂ of the transitions between bands is already over 1 at 0.3 eV, the lowest energy that is looked at, so no onset is given.", "Between 0.5 and 5 eV, a small sphere of it in water absorbs with its most prominent peak at 4.48 eV, where its cross-section for each volume is 30 μm² per μm³ and ε is 2.0 + 2.7i for the polarisation that absorbs most. The sphere's plasmon needs ε₁ near −3.5 and a small ε₂.", "The remaining notes are on the crystal's structure and ground state.", "The ground state's bands, in r²SCAN, touch or overlap only slightly, and that functional can close a real gap."]}, "run_times": {"this_property": ["r²SCAN single point with independent-particle optics (12 atoms, 336 k-points, 57 empty bands): 24 min on 4 vCPUs (AMD EPYC)."]}}